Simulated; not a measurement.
{"formula": "Pd3SnTe", "space_group": "Pmc2_1", "property": "Mössbauer parameters", "of": {"nucleus": "119Sn"}, "method": {"name": "r²SCAN", "program": "dft", "known_error": "In our tests its isomer shifts missed 27 measured ones by 0.12 mm/s on average, and its splittings were typically a quarter off, and too large for tin(II)."}, "notes": ["The parameters are for atoms at rest. Velocities are for the γ ray of 23.87 keV. The splitting has the sign of eQVzz, for the excited level's tabulated quadrupole moment Q of −132 mb (Stone, IAEA, INDC(NDS)-0833, 2021).", "The isomer shift is against CaSnO₃ or SnO₂, from the density at the nucleus by a straight line that is fitted to the measured shifts of 27 sites. How well it ranks similar crystals hasn't been tested.", "Spin–orbit coupling is left out, which can move the gradients at and beside Sn and Te. In our tests it moved some heavy elements' by next to nothing, and Bi's in Bi₂Se₃ by over half."], "structure": {"cell": {"a": 4.399, "b": 8.303, "c": 5.528}, "sites": [["Pd", "2a", 0, 0.0485, 0], ["Pd", "2a", 0, 0.2935, 0.3814], ["Pd", "2b", 0.5, 0.2052, 0.7396], ["Sn", "2b", 0.5, 0.125, 0.2667], ["Te", "2a", 0, 0.3693, 0.8621]], "relaxed_in": "r²SCAN", "starting_structure": "a calculated one from the Alexandria database"}, "values": {"sites": {"Sn": {"isomer_shift_mm_per_s": 1.84, "quadrupole_splitting_mm_per_s": -1.23, "Vzz_1e21_V_per_m2": 14.5, "asymmetry": 0.32, "Vzz_axis": "at 80° to its shortest bond (to Pd)"}}}, "ground_state": {"method": "r²SCAN", "program": "dft", "energy_above_hull_meV_per_atom": 91, "magnetic_order": "none"}, "notes_on_the_results": {"notes": ["By Löwdin's projections, Sn's valence shell holds 1.45 s and 2.60 p electrons, of which the p orbital along the axis of Vzz holds 0.78 electrons, and the two across it 0.91 each on average. These counts move charge from anions to cations, so they compare only between sites with like neighbours, and to about 0.03 electron. In our tests an imbalance of under 0.2 electron followed the gradient poorly. In a few test crystals an s electron was worth about +3.6 mm/s of shift, and a p electron −0.4."]}, "run_times": {"this_property": ["r²SCAN single point with electric field gradients, 2 runs (10 atoms): 34 s (972 k-points) and 55 s (1,960 k-points) on 16 vCPUs (Intel Xeon).", "r²SCAN single point (10 atoms, 450 k-points): 2.0 min on 4 vCPUs (Intel Xeon).", "Together these used 32 vCPU-minutes."]}}